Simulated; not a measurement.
{"formula": "Sr2GaTaO6", "space_group": "C2/m", "property": "spin–orbit splittings at the band edges", "method": {"name": "r²SCAN with spin–orbit coupling", "program": "dft", "known_error": "In our tests on 11 semiconductors with no atom heavier than tellurium, r²SCAN's split-off energies were typically 5% under the measured ones (in Carrier and Wei, arXiv:cond-mat/0403409), while its gaps are usually too narrow, and its spin splittings have had only one test against measurement (Sakano et al., arXiv:1205.3005)."}, "notes": ["The bands, and so the gap, were made self-consistent with spin–orbit coupling, with no atom moved.", "The crystal has an inversion, which with time reversal keeps every level twofold, so no band's spins are split.", "The remaining notes are on the crystal's structure and ground state.", "In a wide-gap oxide of Ti, V, Nb, Ta, Mo or W, the gap in r²SCAN is typically 0 to 15% below the measured edge of absorption, by our tests."], "structure": {"cell": {"a": 9.651, "b": 5.574, "c": 5.592, "beta": 125.39}, "sites": [["Sr", "4i", 0.2503, 0, 0.7515], ["Ga", "2a", 0, 0, 0], ["Ta", "2d", 0, 0.5, 0.5], ["O", "4i", 0.25, 0, 0.2885], ["O", "8j", 0.0197, 0.25, 0.7695]], "relaxed_in": "r²SCAN", "starting_structure": "a calculated one from the Alexandria database"}, "values": {"r²SCAN_gap_without_the_coupling_eV": 4.6, "r²SCAN_gap_with_the_coupling_eV": 4.51, "valence_top_at": "Γ", "conduction_bottom_at": "Γ", "valence_spin_splitting_meV": 0, "valence_spin_splitting_coefficient_α_eV_Å": 0, "conduction_split_off_energy_eV": 0.36, "conduction_spin_splitting_meV": 0, "conduction_spin_splitting_coefficient_α_eV_Å": 0}, "ground_state": {"method": "r²SCAN", "program": "dft", "energy_above_hull_meV_per_atom": 0, "magnetic_order": "none"}, "notes_on_the_results": {"notes": ["Without the coupling, the valence edge at Γ has three levels within 119 meV. With it, the second pair of levels there lies 60 meV lower than the first, and the third 121 meV lower. The closest fit to one threefold level has a split-off energy of 17 meV. That doesn't count as a value, since unrelated levels can fit so small an energy by chance.", "Without the coupling, the conduction edge at Γ has three levels within 56 meV. With it, the second pair of levels there lies 36 meV higher than the first, and the third 380 meV higher. That fits one threefold level which the crystal field has split, with a split-off energy of 360 meV, though the levels' orbitals weren't examined."]}, "run_times": {"this_property": ["r²SCAN+SOC single point with band energies (10 atoms, 4×4×4 k-mesh, with a search for the band edges over many further k-points): 10 s on 16 vCPUs (AMD EPYC)."]}}